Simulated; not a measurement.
{"formula": "Ni2HfSi", "space_group": "P6_3/mmc", "property": "magnetic ground state among collinear orders", "method": {"name": "r²SCAN", "program": "dft", "known_error": "On metals of V to Ni other than oxides and halides in our tests, it told rightly whether a magnet has a net moment or is an antiferromagnet in 82 of 96, made strong magnets' net moments 14% too large on average, and gave moments to 13 of 22 that have no magnetic order. Its competing phases and elements may have used one too. Put on one zero, their energies agreed within 0.13 meV per atom in nine of ten, but about one magnetic run in fifty ended in another state."}, "notes": ["The moments are spins alone, and a site's is that within a sphere whose radius is about 0.4 of its atom's shortest bond.", "The values with spin–orbit coupling rest on a further run, with no atom moved and the spins started along c. All the others leave it out.", "The polarisation is averaged over about 0.1 eV."], "caution": "Some of these results are doubtful; see the notes after them.", "values": {"magnetic_order": "ferromagnetic", "kind_of_order_is_decided_in_this_method": false, "net_moment_μB_per_formula_unit": 0.16, "magnetisation_T": 0.034, "site_moments_μB": {"Ni": 0.07}, "spin_polarisation_at_fermi_level_percent": 15, "with_spin_orbit": {"net_spin_moment_μB_per_formula_unit": 0.13}, "without_it_on_the_same_k_points": {"net_spin_moment_μB_per_formula_unit": 0.15}, "list_of_orders": [{"order": "parallel spins", "energy_meV_per_magnetic_atom": 0}, {"order": "no moments", "energy_meV_per_magnetic_atom": 0.6}]}, "structure": {"cell": {"a": 3.933, "c": 8.043}, "sites": [["Ni", "4f", "1/3", "2/3", 0.5814], ["Hf", "2c", "1/3", "2/3", 0.25], ["Si", "2a", 0, 0, 0]], "relaxed_in": "r²SCAN", "starting_structure": "a calculated one from the Alexandria database"}, "ground_state": {"method": "r²SCAN", "program": "dft", "energy_above_hull_meV_per_atom": 44}, "notes_on_the_results": {"notes": ["By their coarse meshes of k-points, the list's energies can be several meV off.", "The magnetic order is undecided, since the lowest states are too close to rank with confidence. The values are for one of them. DFT often gives a metal weak moments that the real one lacks, so this one's may not be real.", "This is the lowest state found from seven collinear starts. The list's distances and energies, per Ni, are from rougher runs with fewer k-points, on the structure relaxed from parallel spins. With the full k-points, and relaxed only where that promised a gain, the best other state lies 0.3 meV per Ni higher."]}}